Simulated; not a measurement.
{"property": "how strain changes a hop's barrier", "host": "polar orthorhombic HfO2", "formula": "HfO2", "defect": "an interstitial Co", "symbol": "Co_i", "method": "Plane-wave PAW DFT, in a supercell of 144 sites with one k-point away from Γ, Gaussian smearing of 0.01 eV and no symmetry, at 0 K and without vibrations, dispersion or spin–orbit coupling. The starts are the lowest form and the highest saddle of the lowest path for long-range travel that a search with elastic bands had found in r²SCAN, without strain and with an older build. r²SCAN relaxed the atoms to 0.005 eV/Å without strain, and to 0.01 at each strain of the series. The saddle, to twice those forces, came from a minimum-mode search that tested its curvature and order once but not its ends, and was mostly followed by relaxations across that mode and our own Newton steps along it. HSE06 and PBEsol each moved the atoms again, without strain. Each method has its own lattice and elastic constants, and its cutoff's middle is 570 eV in r²SCAN, 510 eV in HSE06 and 510 eV in PBEsol. Each relaxed cell was searched for lower electronic states, with an open shell's net spin held. A strained one starts from the unstrained structure and magnetic order, so another form may come lower under strain. Dipoles come from the stress less the perfect supercell's, averaged over the defect's own symmetry.", "known_error": "This kind missed its check against measurements. The main methods missed five measured migration volumes, all small, by 93% of their mean size on average. Only one was in a host with a gap, germanium, where r²SCAN has the right sign but over twice the size. No saddle's anisotropy was checked. A migration volume can depend on the supercell's size, mostly in oxides and Ge. In r²SCAN a larger supercell changed 13 of 77 migration volumes by over 10% and 0.5 Å³, with a median of 19% among those. Ten of them were among the 32 in oxides, and two among the five in Ge.", "definitions": "Strain and stress are positive in tension. The conventional cell's a lies along x and its b in the plane of x and y, and tensors are listed as xx, yy, zz, yz, xz and xy. The elastic dipole is minus the formation energy's slope in the strain, with the atoms' chemical potentials fixed. The relaxation volume is that energy's slope in the pressure, where 1 Å³ is 6.24 meV/GPa. It's the crystal's change of volume at a fixed number of sites. An atom's listed neighbours are only its nearest, and may leave out bonds that are over about a tenth longer. The barrier is the saddle's energy over the lowest form's, which needn't lie beside it, and leaves out the defect's formation. The migration dipole is the saddle's less the mean over the lowest form's orientations, and a positive migration volume means that pressure raises the barrier. Under biaxial strain the crystal is a film on the named plane with a free face, and under uniaxial stress a bar along the named direction with free sides, both by linear elasticity.", "notes": ["This charge needn't be the stable one at a given Fermi level.", "Without strain, one such path runs only along one line, or any equivalent one, and the search found none as low that spreads further.", "All the methods share a supercell and k-point that needn't have the host's symmetry. Where an unpaired electron has nearly equal orbitals to choose from, that can pick one or turn the dipole.", "In HSE06 a first try at the saddle didn't finish, so its limits on the forces are 2.5 times the usual ones.", "At some strains the program doubted the state or energy of the saddle (changed_orbitals)."], "host_crystal": {"space_group": "Pca2_1", "a_b_c_Å": {"r²SCAN": [5.246, 5.03, 5.059], "HSE06": [5.245, 5.034, 5.061], "PBEsol": [5.228, 5.018, 5.042]}, "volume_per_atom_Å3": {"r²SCAN": 11.12, "HSE06": 11.14, "PBEsol": 11.02}, "bulk_modulus_GPa": {"r²SCAN": 223, "HSE06": 222, "PBEsol": 222}, "elastic_constants_in_r²SCAN_GPa": {"C11": 391, "C12": 149, "C13": 112, "C22": 419, "C23": 134, "C33": 411, "C44": 98, "C55": 94, "C66": 138}, "band_gap_eV": {"r²SCAN": 4.94, "HSE06": 6.09, "PBEsol": 4.34}, "gap_under_pressure_meV_per_GPa": {"r²SCAN": 11.1, "HSE06": 8.8, "PBEsol": 11.4}}, "lowest_form": {"charge": 0, "net_spin_μB": 1, "structure_in_r²SCAN": {"point_group_within_0.04_Å": "1", "in_words": "One Co lies between the sites, with 5 O at 1.91 to 2.10 Å, 3 Hf at 2.44 to 2.54 Å and 1 Hf at 2.75 Å. The largest moments, in μB, are 1.20 on Co.", "nearest_atoms_Å": ["Co 0.00 0.00 0.00", "O 1.36 0.78 -1.09", "O -0.88 -1.40 1.06", "O -0.11 1.30 1.61", "O -1.37 1.33 -0.88", "O -0.65 -1.34 -1.48", "Hf -2.40 -0.39 -0.18", "Hf 0.42 2.46 -0.21", "Hf 0.81 -0.45 2.36", "Hf 0.42 -2.72 -0.17"]}, "Bader_charges_and_volumes_in_r²SCAN": "Co +0.43 e and 9.5 Å³; the perfect host's Hf +2.74 e and 9.8 Å³; the perfect host's O -1.37 e and 11.8 Å³", "elastic_dipole_eV": {"r²SCAN": [13.0, 11.8, 11.6, -1.2, 1.9, -0.2], "HSE06": [12.9, 11.8, 11.6, -1.0, 2.1, -0.1], "PBEsol": [12.4, 10.9, 10.8, -1.1, 1.9, -0.2]}, "relaxation_volume_Å3": {"r²SCAN": 8.7, "HSE06": 8.8, "PBEsol": 8.2}}, "saddle": {"charge": 0, "net_spin_μB": 1, "structure_in_r²SCAN": {"point_group_within_0.04_Å": "1", "in_words": "One Co lies between the sites, with 3 O at 1.82 to 2.00 Å, 2 Hf at 2.28 to 2.39 Å and 1 Hf at 2.63 Å. The host's other largest moves are O by 0.45 Å, O by 0.45 Å and Hf by 0.39 Å. The largest moments, in μB, are 0.96 on Co.", "nearest_atoms_Å": ["Co 0.00 0.00 0.00", "O 0.98 -1.46 0.46", "O -0.26 1.79 -0.54", "O -1.92 -0.52 0.19", "Hf 1.94 0.45 1.12", "Hf -1.48 0.56 -1.78", "Hf -1.00 -2.24 0.93"]}, "Bader_charges_and_volumes_in_r²SCAN": "Co +0.39 e and 10.9 Å³", "elastic_dipole_eV": {"r²SCAN": [21.7, 18.1, 17.2, -0.7, 7.1, -2.0], "HSE06": [22.2, 18.5, 17.5, -0.7, 7.7, -1.8], "PBEsol": [20.3, 15.5, 16.2, -1.0, 6.2, -1.6]}, "relaxation_volume_Å3": {"r²SCAN": 13.7, "HSE06": 14.1, "PBEsol": 12.5}}, "hop": {"largest_moves_between_its_ends": "Co by (1.5, 0.0, -2.5) Å", "barrier_eV": {"r²SCAN": 1.58, "HSE06": 1.62, "PBEsol": 1.57}, "migration_dipole_eV": {"r²SCAN": [8.6, 6.3, 5.5, -0.7, 7.1, -2.0], "HSE06": [9.3, 6.7, 5.9, -0.7, 7.7, -1.8], "PBEsol": [7.9, 4.6, 5.5, -1.0, 6.2, -1.6]}, "migration_volume_Å3": {"r²SCAN": 4.9, "HSE06": 5.3, "PBEsol": 4.3}, "slopes_of_the_barrier": {"meV_per_%_of_biaxial_strain": {"(0 0 1)": {"r²SCAN": -116, "HSE06": -126, "PBEsol": -89}}, "meV_per_%_of_strain_under_uniaxial_stress": {"[1 0 0]": {"r²SCAN": -58, "HSE06": -63, "PBEsol": -53}}}, "classical_rates_with_an_assumed_prefactor_of_1e13_per_s": {"at_400_°C": {"log10_of_hops_per_s": {"r²SCAN": 1.1, "HSE06": 0.9, "PBEsol": 1.3}, "factor_at_1_GPa_of_pressure": {"r²SCAN": 0.59, "HSE06": 0.56, "PBEsol": 0.63}, "range_of_the_methods_in_decades": 0.4}}}, "agreement_of_the_methods": "Each of the defect's volumes and slopes has 3 methods. Of the 5 that aren't close to zero, they agree on every sign, and their range is a median 16% of the largest size.", "series_in_r²SCAN": {"hydrostatic_pressure": {"volume_change_%": [-1.5, 0.0, 1.5], "pressure_GPa": [3.49, 0.0, -3.19], "lowest_form": {"change_in_formation_energy_meV": [187, 0, -178], "mean_distance_from_Co_to_its_5_nearest_O_Å": [2.025, 2.032, 2.039]}, "saddle": {"change_in_formation_energy_meV": [287, 0, -284], "mean_distance_from_Co_to_its_3_nearest_O_Å": [1.895, 1.901, 1.907]}, "barrier_eV": [1.683, 1.583, 1.476]}, "biaxial_strain_on_(0 0 1)": {"strain_%": [-2.0, -1.0, 0.0, 1.0, 2.0], "stress_GPa": [-10.48, -5.03, 0.0, 4.53, 8.4], "volume_change_per_unit_strain": 1.4, "lowest_form": {"change_in_formation_energy_meV": [364, 180, 0, -176, -350], "mean_distance_from_Co_to_its_5_nearest_O_Å": [2.021, 2.026, 2.032, 2.038, 2.048]}, "saddle": {"change_in_formation_energy_meV": [590, 295, 0, -295, -594], "mean_distance_from_Co_to_its_3_nearest_O_Å": [1.875, 1.887, 1.901, 1.923, 1.951]}, "barrier_eV": [1.809, 1.698, 1.583, 1.464, 1.339]}, "uniaxial_stress_along_[1 0 0]": {"strain_%": [-1.0, 0.0, 1.0], "stress_GPa": [-3.38, 0.0, 3.15], "volume_change_per_unit_strain": 0.52, "lowest_form": {"change_in_formation_energy_meV": [74, 0, -76], "mean_distance_from_Co_to_its_5_nearest_O_Å": [2.032, 2.032, 2.032]}, "saddle": {"change_in_formation_energy_meV": [133, 0, -132], "mean_distance_from_Co_to_its_3_nearest_O_Å": [1.896, 1.901, 1.909]}, "barrier_eV": [1.642, 1.583, 1.526]}}, "run_times": ["r²SCAN relaxation and search for lower states of the perfect supercell, in the DFT code (144 atoms): 171 s on 16 vCPUs (AMD EPYC).", "r²SCAN relaxation and search for lower states, in the DFT code (145 atoms): 224 s on 16 vCPUs (AMD EPYC).", "r²SCAN relaxations and searches for lower states under strain of the perfect supercell, in the DFT code, 3 runs (144 atoms): 252 to 462 s each on 16 vCPUs (AMD EPYC).", "r²SCAN relaxations and searches for lower states under strain, in the DFT code (145 atoms): 1,694 s on 16 vCPUs (AMD EPYC).", "r²SCAN saddle search and search for lower states, in the DFT code (145 atoms): 10,790 s on 16 vCPUs (Intel Xeon).", "r²SCAN saddle searches and searches for lower states under strain, in the DFT code (145 atoms): 4,872 s on 16 vCPUs (AMD EPYC).", "HSE06 relaxation and search for lower states of the perfect supercell, in the DFT code (144 atoms): 43 s on one H200.", "HSE06 relaxation and search for lower states, in the DFT code (145 atoms): 3,596 s on 16 vCPUs (AMD EPYC 9755).", "HSE06 saddle search and search for lower states, in the DFT code (145 atoms): 841 s on one H100.", "PBEsol relaxation and search for lower states of the perfect supercell, in the DFT code (144 atoms): 105 s on 8 vCPUs (AMD EPYC).", "PBEsol relaxation and search for lower states, in the DFT code (145 atoms): 353 s on 8 vCPUs (AMD EPYC).", "PBEsol saddle search and search for lower states, in the DFT code (145 atoms): 2,818 s on 8 vCPUs (AMD EPYC)."]}